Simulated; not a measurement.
{"formula": "Cr5Ir6Ga", "space_group": "Immm", "property": "electric field gradients and quadrupole couplings", "method": {"name": "r²SCAN", "program": "dft", "known_error": "These runs use the DFT code's usual PAW data, as the ground state did."}, "notes": ["The gradients are for atoms at rest. Vzz is the tensor's principal value of largest size. A coupling is the size of eQVzz/h, for the isotope's tabulated quadrupole moment Q (Stone, IAEA, INDC(NDS)-0833, 2021). A site's number counts its element's sites in the structure's order.", "Spin–orbit coupling is left out, which can move the gradients at and beside Ir. In our tests it moved some heavy elements' by next to nothing, and Bi's in Bi₂Se₃ by over half.", "The gradients are those of the magnetic state, whose order, uneven filling of the orbitals or slight distortion can give a site a gradient or an asymmetry that the structure's symmetry forbids. Where it makes a site's atoms differ, the largest is given. An NQR line leaves out the hyperfine field of that order, which would split it.", "The remaining notes are on the crystal's structure and ground state.", "r²SCAN can give a metal moments that are too large, or that the real one lacks, and can choose the wrong order.", "r²SCAN's large moments on Cr made several metals' volumes over 5% too large in our tests."], "caution": "Some of these results are doubtful; see the notes after them.", "values": {"sites": {"Cr1": {"Vzz_1e21_V_per_m2": 0.63, "asymmetry": 0.85, "isotope": "53Cr", "quadrupole_coupling_size_MHz": 2.29, "highest_NQR_line_MHz": 1.27}, "Cr2": {"Vzz_1e21_V_per_m2": -1.29, "asymmetry": 0.26, "isotope": "53Cr", "quadrupole_coupling_size_MHz": 4.69, "highest_NQR_line_MHz": 2.37}, "Cr3": {"Vzz_1e21_V_per_m2": -1.68, "asymmetry": 0.21, "isotope": "53Cr", "quadrupole_coupling_size_MHz": 6.09, "highest_NQR_line_MHz": 3.07}, "Ir1": {"Vzz_1e21_V_per_m2": 15.4, "asymmetry": 0.43, "Vzz_axis": "along b", "isotope": "191Ir", "quadrupole_coupling_size_MHz": 304, "highest_NQR_line_MHz": 157}, "Ir2": {"Vzz_1e21_V_per_m2": 14.9, "asymmetry": 0.15, "Vzz_axis": "along b", "isotope": "191Ir", "quadrupole_coupling_size_MHz": 294, "highest_NQR_line_MHz": 148}, "Ga": {"Vzz_1e21_V_per_m2": 1.77, "asymmetry": 0.37, "isotope": "69Ga", "quadrupole_coupling_size_MHz": 7.31, "highest_NQR_line_MHz": 3.74}}}, "structure": {"cell": {"a": 3.915, "b": 7.127, "c": 11.767}, "sites": [["Cr", "2a", 0, 0, 0], ["Cr", "4i", 0, 0, 0.3199], ["Cr", "4j", 0.5, 0, 0.1579], ["Ir", "4h", 0, 0.2361, 0.5], ["Ir", "8l", 0, 0.257, 0.1673], ["Ga", "2d", 0.5, 0, 0.5]], "relaxed_in": "r²SCAN", "starting_structure": "a calculated one from the Alexandria database"}, "ground_state": {"method": "r²SCAN", "program": "dft", "energy_above_hull_meV_per_atom": 0, "magnetic_order": "antiferromagnetic"}, "notes_on_the_results": {"notes": ["By Löwdin's projections in the DFT code, Ir1's d orbitals hold 8.00 electrons, and dxy + dx²−y² − (dxz + dyz)/2 − dz² is −0.04, with z along the axis of Vzz; Ir2's d orbitals hold 7.98 electrons, and dxy + dx²−y² − (dxz + dyz)/2 − dz² is −0.06, with z along the axis of Vzz. These counts move charge from anions to cations, so they compare only between sites with like neighbours, and to about 0.03 electron. A positive imbalance makes Vzz more positive, but uneven p orbitals, which aren't counted, often outweigh it.", "The gradient at Ir1 and Ir2 is less sure than the known error says.", "At Cr1, Cr2, Cr3 and Ga, a coarser mesh of k-points may change the gradient by up to a quarter, or by 0.04 × 10²¹ V/m² where it is small.", "Where the asymmetry is near 1, Vzz's sign and axis say little."]}, "run_times": {"this_property": ["r²SCAN single point with electric field gradients (24 atoms, 576 k-points, spin-polarised): 2.5 min on 16 vCPUs (Intel Xeon).", "r²SCAN single point with electric field gradients on a coarser k-mesh as a check (24 atoms, 270 k-points, spin-polarised): 65 s on 16 vCPUs (Intel Xeon).", "r²SCAN single point (24 atoms, 270 k-points, spin-polarised): 65 s on 16 vCPUs (AMD EPYC).", "Together these used 74 vCPU-minutes."]}}